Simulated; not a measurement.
{"formula": "Dy2O3", "space_group": "C2/m", "property": "point defect", "of": {"defect": "Nd on Dy's site", "site": ["Dy", "4i", 0.135, 0, 0.487]}, "method": {"name": "HSE06 supercell at one k-point, with the atoms held where r²SCAN left them after a search in PBEsol, and corrected for its size, with the 4f electrons of Nd held in the core, as many as Nd³⁺ has", "program": "VASP 6.6.1, with our DFT code for the band gap and the permittivities, and pydefect 0.10.1 for the correction", "known_error": "This sort of defect wasn't checked systematically, but donors' levels deeper than 0.1 eV were 0.3 eV from measured ones on average, and anion vacancies' 0.5 eV; any level at which the 4f shell of Nd gains or loses an electron is missing, and so is any charge that needs one; it binds localised holes less deeply than our study in r²SCAN, by up to 2 eV in the widest gaps."}, "notes": ["An electron that might trap itself beside it wasn't sought.", "The remaining notes are on the crystal's structure and ground state.", "Dy is calculated as trivalent, with its 4f electrons held in the core, so their moment and levels are left out. Its PAW file is pslibrary's, regenerated with an added f projector that was set by agreement with VASP.", "The gap in r²SCAN is usually too narrow, but the 4f levels that are left out, above all Pr's and Tb's, can really lie inside a wide gap, and make the real one narrower still."], "caution": "Some of these results are doubtful; see the notes after them.", "structure": {"cell": {"a": 13.91, "b": 3.486, "c": 8.596, "beta": 100.07}, "sites": [["Dy", "4i", 0.135, 0, 0.487], ["Dy", "4i", 0.1907, 0, 0.1373], ["Dy", "4i", 0.4669, 0, 0.1869], ["O", "2a", 0, 0, 0], ["O", "4i", 0.0287, 0, 0.6564], ["O", "4i", 0.2941, 0, 0.3764], ["O", "4i", 0.3251, 0, 0.0299], ["O", "4i", 0.3721, 0, 0.7175]], "relaxed_in": "r²SCAN", "starting_structure": "a calculated one from the Open Quantum Materials Database"}, "values": {"stable_charges": null, "transition_levels": null}, "ground_state": {"method": "r²SCAN", "program": "our DFT code", "energy_above_hull_meV_per_atom": 27, "magnetic_order_without_4f_moments": "none"}, "notes_on_the_results": {"notes": ["Charges from +2 to −2 were calculated, in a supercell of 75 atoms whose images lie 10.2 Å apart. There, at one mean-value k-point, away from Γ, VASP relaxed 17 defect structures with PBEsol, and then, with r²SCAN, the best at each charge that the defect held. A relaxation stops, often at its first step in the second functional, once it is predicted to gain under 4 meV more in the first or 8 meV in the second, and that gain is counted. One that runs out of steps may have up to 50 meV left. The size correction (after Kumagai and Oba) uses a static permittivity of 18 to 28 by axis. Of three sites it is on the one that is lowest at a charge of 0, by 0.09 and 0.21 eV in PBEsol. Its other charges were started only there, and on another site its levels may differ.", "VASP then ran HSE06 on four of the defect's structures and on the perfect cell, with the atoms held. Those are the states that were stable in r²SCAN or might become so, and the hybrid hasn't tested any other charge. The valence-band top is the perfect cell's highest level, moved by r²SCAN's step from its k-point to the true top, and the gap of 5.6 eV is HSE06's by our DFT code. The 4f electrons of Dy are held in the core, so any band edge, level or trapping that they would bring is left out.", "Its levels in HSE06 aren't settled, since the study in r²SCAN, with self-interaction taken out, traps a hole on it, and the hybrid binds it less than that study does, and by under 0.6 eV if at all, on a structure from that study.", "Counting from the valence-band top, the study from r²SCAN's energies, in the same gap, has (+1/0) at 0.66 eV; (0/−2) unsettled at 5.41 eV. That study's energy at a charge of +1 isn't plain r²SCAN's, whose self-interaction tends to spread a carrier. The trapped hole's energy is taken from its orbital, as calculated in the same structure without that carrier. Not all of that study's levels are settled.", "These further numbers aren't settled. By HSE06's own states, at +2, +1, 0 and −2, (+2/+1) lies 0.22 eV above the valence-band top, (+1/0) lies 0.32 eV above the valence-band top and (0/−2) lies 0.12 eV below the conduction-band bottom.", "The remaining notes are on the crystal's structure and ground state.", "The crystal lies 27 meV per atom above another structure of this formula, one from the Materials Project in space group Ia-3."]}, "run_times": {"this_property": ["Our DFT code, r²SCAN single point (15 atoms, 60 k-points): 9 s on 4 vCPUs (AMD EPYC).", "Our DFT code, HSE06 single point with band energies (15 atoms, 36 k-points, bands at 4 k-points): 94 s on 16 vCPUs (AMD EPYC).", "Our DFT code, r²SCAN single point with band energies (15 atoms, 108 k-points, bands at 4 k-points): 11 s on 4 vCPUs (AMD EPYC).", "Our DFT code, r²SCAN DFPT Γ-point phonons, permittivity and Born charges with their ground state (15 atoms, 60 k-points, 80-point k-mesh for the field's response in a reduced basis, 192-point k-mesh for the sum of the electric susceptibility): 12 min on 16 vCPUs (Intel Xeon).", "pydefect, finite-size charge corrections, 25 runs: 2 to 6 s each on 4 vCPUs, summing to 67 s.", "Its runs, timed or not, include those on the perfect crystal, and the semilocal search for the defect's structures."]}}